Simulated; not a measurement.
{"formula": "Ac2TcO5", "space_group": "I4/m", "property": "spin–orbit splittings at the band edges", "method": {"name": "r²SCAN with spin–orbit coupling", "program": "dft", "known_error": "In our tests on 11 semiconductors with no atom heavier than tellurium, r²SCAN's split-off energies were typically 5% under the measured ones (in Carrier and Wei, arXiv:cond-mat/0403409), while its gaps are usually too narrow, and its spin splittings have had only one test against measurement (Sakano et al., arXiv:1205.3005)."}, "notes": ["The bands, and so the gap, were made self-consistent with spin–orbit coupling, with no atom moved.", "The crystal has an inversion, which with time reversal keeps every level twofold, so no band's spins are split.", "Coordinates of k are in the reciprocal axes of the conventional cell."], "values": {"r²SCAN_gap_without_the_coupling_eV": 0.97, "r²SCAN_gap_with_the_coupling_eV": 0.94, "valence_top_at": "near k = (0.01, 0, 0.47)", "conduction_bottom_at": "zone-boundary point k = (1, 0, 0)", "valence_spin_splitting_meV": 0, "valence_spin_splitting_coefficient_α_eV_Å": 0, "conduction_spin_splitting_meV": 0, "conduction_spin_splitting_coefficient_α_eV_Å": 0}, "structure": {"cell": {"a": 9.183, "c": 6.141}, "sites": [["Ac", "8h", 0.1059, 0.3142, 0], ["Tc", "4e", 0, 0, 0.3209], ["O", "4d", 0, 0.5, 0.25], ["O", "16i", 0.0919, 0.818, 0.2495]], "relaxed_in": "r²SCAN", "starting_structure": "a guess, made by putting other elements into another crystal's structure, and relaxing or resizing it with learned potentials"}, "ground_state": {"method": "r²SCAN", "program": "dft", "energy_above_hull_meV_per_atom": 0, "magnetic_order": "none"}, "notes_on_the_results": {"notes": ["Without the coupling, neither edge is a threefold level that lies clear of the other bands, so no split-off energy is given.", "The remaining notes are on the crystal's structure and ground state.", "At its size, the gap in r²SCAN is typically 20 to 40% too narrow, by our tests, and can be under half the real one."]}, "run_times": {"this_property": ["r²SCAN+SOC single point with band energies (16 atoms, 81 k-points, with a search for the band edges over many further k-points): 6.1 min on 16 vCPUs (Intel Xeon)."]}}